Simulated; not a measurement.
{"series": "Sn adatoms at an A step (with a square microfacet) of metals' close-packed faces", "what_changes": "the substrate's metal", "about": "These values are gathered from the members' own records, and the series may have further members that aren't given here. A pair of members is compared in the methods that have both. The methods disagree on it if two put it in opposite orders, each by more than any stated margin, and it's otherwise too close to tell if one is within that margin. Signs are counted likewise. A percentage is null where the mean size is within the margin. Agreement between methods doesn't show that they're right.", "quantities": [{"quantity": "barrier for hopping along the step's foot, in eV", "methods_and_checks": ["Plane-wave PAW in the DFT code. Sites and paths were searched on a learned potential that was corrected to each member's first method, and were converged in every semilocal one, while any hybrid's values are single points. The steps lie only four to six rows apart, and wider terraces weren't tried. That, the slab's thinness and its k-mesh can each move a small value by a large part of itself. A barrier for hopping is the highest saddle on the lowest route that was found from the adatom's lowest site to a copy of it, less that site's energy. Against 5 measured barriers along steps, r²SCAN+rVV10's median error is 35% (0.27 eV), and against 10 measured Ehrlich–Schwoebel barriers it is 0.15 eV (120% of their mean size), with 0.68 eV the worst. PBEsol's are 39% and 136%, and RPBE's 30% and 98%. Always guessing the median measured value would err by 18% and 0.05 eV (44%), so both miss our marks. It was noticed afterwards that one measured descent probably counts from a trap at the step's brink. Counted so, r²SCAN+rVV10's median error falls to 0.10 eV (85%), which still misses. Real steps have kinks, at which descent can be easier."], "members": [{"member": "Mg(0001)", "r²SCAN+rVV10": 0.588, "PBEsol": 0.51, "RPBE": 0.479}, {"member": "Ti(0001)", "PBEsol": 0.219, "r²SCAN+rVV10": 0.244, "RPBE": 0.197}, {"member": "Co(0001)", "RPBE": 0.222, "r²SCAN+rVV10": 0.199}, {"member": "fcc Co(111)", "RPBE": 0.194, "r²SCAN+rVV10": 0.216}, {"member": "Ni(111)", "RPBE": 0.237, "r²SCAN+rVV10": 0.276}, {"member": "Cu(111)", "r²SCAN+rVV10": 0.237, "PBEsol": 0.233, "RPBE": 0.207}, {"member": "Zn(0001)", "r²SCAN+rVV10": 0.282, "PBEsol": 0.246, "RPBE": 0.25}, {"member": "Zr(0001)", "note": "Its own record lists a doubt.", "PBEsol": 0.254, "r²SCAN+rVV10": 0.257, "RPBE": 0.247}, {"member": "Ru(0001)", "note": "Its own record lists a doubt.", "PBEsol": 0.512, "r²SCAN+rVV10": 0.526, "RPBE": 0.443}, {"member": "Rh(111)", "note": "Its own record lists a doubt.", "PBEsol": 0.468, "r²SCAN+rVV10": 0.457, "RPBE": 0.404}, {"member": "Pd(111)", "note": "Its own record lists a doubt.", "PBEsol": 0.421, "r²SCAN+rVV10": 0.387, "RPBE": 0.359}, {"member": "Ag(111)", "r²SCAN+rVV10": 0.304, "PBEsol": 0.328, "RPBE": 0.274}, {"member": "Hf(0001)", "note": "Its own record lists a doubt.", "PBEsol": 0.327, "r²SCAN+rVV10": 0.329, "RPBE": 0.321}, {"member": "Re(0001)", "r²SCAN+rVV10": 0.613, "PBEsol": 0.58, "RPBE": 0.538}, {"member": "Os(0001)", "r²SCAN+rVV10": 0.629, "PBEsol": 0.605, "RPBE": 0.524}, {"member": "Ir(111)", "r²SCAN+rVV10": 0.614, "PBEsol": 0.604, "RPBE": 0.53}, {"member": "Pt(111)", "note": "Its own record lists a doubt.", "PBEsol": 0.487, "r²SCAN+rVV10": 0.471, "RPBE": 0.414}, {"member": "Au(111)", "r²SCAN+rVV10": 0.423, "PBEsol": 0.454, "RPBE": 0.377}], "agreement": {"margin": 0.02, "RPBE against r²SCAN+rVV10": {"on_each_member's_sign": {"agree": 18, "disagree": 0}, "on_each_pair's_order": {"agree": 136, "disagree": 1, "too_close_to_tell": 16}, "mean_difference": -0.0464, "mean_absolute_difference_as_percent_of_the_mean_size": 12.5, "mean_absolute_difference_in_changes_between_members_as_percent_of_their_mean_size": 22.6}, "PBEsol against r²SCAN+rVV10": {"on_each_member's_sign": {"agree": 15, "disagree": 0}, "on_each_pair's_order": {"agree": 93, "disagree": 0, "too_close_to_tell": 12}, "mean_difference": -0.00753, "mean_absolute_difference_as_percent_of_the_mean_size": 5.4, "mean_absolute_difference_in_changes_between_members_as_percent_of_their_mean_size": 19.7}}}, {"quantity": "Ehrlich–Schwoebel barrier, by a hop, in eV", "methods_and_checks": ["Plane-wave PAW in the DFT code. Sites and paths were searched on a learned potential that was corrected to each member's first method, and were converged in every semilocal one, while any hybrid's values are single points. The steps lie only four to six rows apart, and wider terraces weren't tried. That, the slab's thinness and its k-mesh can each move a small value by a large part of itself. An Ehrlich–Schwoebel barrier is the descent's saddle less that of the terrace's hop. Against 5 measured barriers along steps, r²SCAN+rVV10's median error is 35% (0.27 eV), and against 10 measured Ehrlich–Schwoebel barriers it is 0.15 eV (120% of their mean size), with 0.68 eV the worst. PBEsol's are 39% and 136%, and RPBE's 30% and 98%. Always guessing the median measured value would err by 18% and 0.05 eV (44%), so both miss our marks. It was noticed afterwards that one measured descent probably counts from a trap at the step's brink. Counted so, r²SCAN+rVV10's median error falls to 0.10 eV (85%), which still misses. Real steps have kinks, at which descent can be easier."], "members": [{"member": "Mg(0001)", "r²SCAN+rVV10": 0.486, "PBEsol": 0.489, "RPBE": 0.385}, {"member": "Co(0001)", "RPBE": 0.452, "r²SCAN+rVV10": 0.558}, {"member": "fcc Co(111)", "RPBE": 0.446}, {"member": "Ni(111)", "RPBE": 0.409}, {"member": "Cu(111)", "r²SCAN+rVV10": 0.448, "PBEsol": 0.445, "RPBE": 0.378}, {"member": "Zr(0001)", "note": "Its own record lists a doubt.", "PBEsol": 1.012, "r²SCAN+rVV10": 1.005, "RPBE": 0.92}, {"member": "Ru(0001)", "note": "Its own record lists a doubt.", "PBEsol": 0.419, "r²SCAN+rVV10": 0.435, "RPBE": 0.332}, {"member": "Rh(111)", "note": "Its own record lists a doubt.", "PBEsol": 0.405, "r²SCAN+rVV10": 0.431, "RPBE": 0.333}, {"member": "Pd(111)", "note": "Its own record lists a doubt.", "PBEsol": 0.635, "r²SCAN+rVV10": 0.68, "RPBE": 0.555}, {"member": "Ag(111)", "r²SCAN+rVV10": 0.444, "PBEsol": 0.446, "RPBE": 0.363}, {"member": "Hf(0001)", "note": "Its own record lists a doubt.", "PBEsol": 0.943, "r²SCAN+rVV10": 0.908, "RPBE": 0.831}, {"member": "Re(0001)", "r²SCAN+rVV10": 0.282, "PBEsol": 0.307, "RPBE": 0.23}, {"member": "Os(0001)", "r²SCAN+rVV10": 0.093, "PBEsol": 0.104, "RPBE": 0.04}, {"member": "Ir(111)", "r²SCAN+rVV10": 0.043, "PBEsol": 0.006, "RPBE": 0.012}, {"member": "Pt(111)", "note": "Its own record lists a doubt.", "PBEsol": 0.199, "r²SCAN+rVV10": 0.233, "RPBE": 0.159}, {"member": "Au(111)", "r²SCAN+rVV10": 0.087, "PBEsol": 0.106, "RPBE": 0.085}]}, {"quantity": "Ehrlich–Schwoebel barrier, by exchange, in eV", "methods_and_checks": ["Plane-wave PAW in the DFT code. Sites and paths were searched on a learned potential that was corrected to each member's first method, and were converged in every semilocal one, while any hybrid's values are single points. The steps lie only four to six rows apart, and wider terraces weren't tried. That, the slab's thinness and its k-mesh can each move a small value by a large part of itself. An Ehrlich–Schwoebel barrier is the descent's saddle less that of the terrace's hop. Against 5 measured barriers along steps, r²SCAN+rVV10's median error is 35% (0.27 eV), and against 10 measured Ehrlich–Schwoebel barriers it is 0.15 eV (120% of their mean size), with 0.68 eV the worst. PBEsol's are 39% and 136%, and RPBE's 30% and 98%. Always guessing the median measured value would err by 18% and 0.05 eV (44%), so both miss our marks. It was noticed afterwards that one measured descent probably counts from a trap at the step's brink. Counted so, r²SCAN+rVV10's median error falls to 0.10 eV (85%), which still misses. Real steps have kinks, at which descent can be easier."], "members": [{"member": "Mg(0001)", "r²SCAN+rVV10": -0.213, "PBEsol": -0.211, "RPBE": -0.161}, {"member": "Co(0001)", "RPBE": 0.517, "r²SCAN+rVV10": 0.333}, {"member": "fcc Co(111)", "RPBE": 0.478}, {"member": "Ni(111)", "RPBE": 0.514}, {"member": "Cu(111)", "r²SCAN+rVV10": 0.15, "PBEsol": 0.151, "RPBE": 0.103}, {"member": "Zr(0001)", "note": "Its own record lists a doubt.", "PBEsol": -0.019, "r²SCAN+rVV10": -0.079, "RPBE": -0.001}, {"member": "Ru(0001)", "note": "Its own record lists a doubt.", "PBEsol": 0.916, "r²SCAN+rVV10": 0.85, "RPBE": 0.838}, {"member": "Rh(111)", "note": "Its own record lists a doubt.", "PBEsol": 0.71, "r²SCAN+rVV10": 0.69, "RPBE": 0.639}, {"member": "Pd(111)", "note": "Its own record lists a doubt.", "PBEsol": 0.327, "r²SCAN+rVV10": 0.307, "RPBE": 0.264}, {"member": "Ag(111)", "r²SCAN+rVV10": -0.04, "PBEsol": -0.019, "RPBE": -0.068}, {"member": "Hf(0001)", "note": "Its own record lists a doubt.", "PBEsol": 0.167, "r²SCAN+rVV10": 0.158, "RPBE": 0.308}, {"member": "Re(0001)", "r²SCAN+rVV10": 0.607, "PBEsol": 0.692, "RPBE": 0.677}, {"member": "Pt(111)", "note": "Its own record lists a doubt.", "PBEsol": 0.463, "r²SCAN+rVV10": 0.449, "RPBE": 0.379}, {"member": "Au(111)", "r²SCAN+rVV10": -0.209, "PBEsol": -0.176, "RPBE": -0.193}]}, {"quantity": "energy at the step's foot, from the terrace, in eV", "methods_and_checks": ["Plane-wave PAW in the DFT code. Sites and paths were searched on a learned potential that was corrected to each member's first method, and were converged in every semilocal one, while any hybrid's values are single points. The steps lie only four to six rows apart, and wider terraces weren't tried. That, the slab's thinness and its k-mesh can each move a small value by a large part of itself. It is negative where the step's foot binds the adatom more strongly than the terrace does. It wasn't checked against measurements."], "members": [{"member": "Mg(0001)", "r²SCAN+rVV10": -1.019, "PBEsol": -0.938, "RPBE": -0.813}, {"member": "Co(0001)", "RPBE": -0.606, "r²SCAN+rVV10": -0.673}, {"member": "fcc Co(111)", "RPBE": -0.573}, {"member": "Ni(111)", "RPBE": -0.657, "r²SCAN+rVV10": -0.854}, {"member": "Cu(111)", "r²SCAN+rVV10": -0.908, "PBEsol": -0.895, "RPBE": -0.723}, {"member": "Zn(0001)", "r²SCAN+rVV10": -0.976}, {"member": "Zr(0001)", "note": "Its own record lists a doubt.", "PBEsol": -0.794, "r²SCAN+rVV10": -0.85, "RPBE": -0.634}, {"member": "Ru(0001)", "note": "Its own record lists a doubt.", "PBEsol": -1.091, "r²SCAN+rVV10": -1.089, "RPBE": -0.893}, {"member": "Rh(111)", "note": "Its own record lists a doubt.", "PBEsol": -1.07, "r²SCAN+rVV10": -1.056, "RPBE": -0.839}, {"member": "Pd(111)", "note": "Its own record lists a doubt.", "PBEsol": -0.92, "r²SCAN+rVV10": -0.895, "RPBE": -0.711}, {"member": "Ag(111)", "r²SCAN+rVV10": -0.861, "PBEsol": -0.86, "RPBE": -0.664}, {"member": "Hf(0001)", "note": "Its own record lists a doubt.", "PBEsol": -0.715, "r²SCAN+rVV10": -0.714, "RPBE": -0.555}, {"member": "Re(0001)", "r²SCAN+rVV10": -1.137, "PBEsol": -1.123, "RPBE": -0.931}, {"member": "Os(0001)", "r²SCAN+rVV10": -1.292, "PBEsol": -1.257, "RPBE": -1.05}, {"member": "Ir(111)", "r²SCAN+rVV10": -1.183, "PBEsol": -1.188, "RPBE": -0.942}, {"member": "Pt(111)", "note": "Its own record lists a doubt.", "PBEsol": -0.773, "r²SCAN+rVV10": -0.755, "RPBE": -0.568}, {"member": "Au(111)", "r²SCAN+rVV10": -0.806, "PBEsol": -0.816, "RPBE": -0.607}]}, {"quantity": "adsorption energy at the step's foot, in eV", "methods_and_checks": ["Plane-wave PAW in the DFT code. Sites and paths were searched on a learned potential that was corrected to each member's first method, and were converged in every semilocal one, while any hybrid's values are single points. The steps lie only four to six rows apart, and wider terraces weren't tried. That, the slab's thinness and its k-mesh can each move a small value by a large part of itself. An adsorption energy is from the clean slab and the free atom, and is negative where the atom binds. Against 26 measured adsorption energies of metal atoms, nearly all on metals, r²SCAN+rVV10's median error is 26% (0.53 eV; always guessing the measured median gives 15%), and it binds too strongly in 21. That misses our mark of 10%."], "members": [{"member": "Mg(0001)", "r²SCAN+rVV10": -4.058, "PBEsol": -4.142, "RPBE": -3.38}, {"member": "Ti(0001)", "PBEsol": -5.181, "r²SCAN+rVV10": -5.097, "RPBE": -4.269}, {"member": "Co(0001)", "RPBE": -4.039, "r²SCAN+rVV10": -4.802}, {"member": "fcc Co(111)", "RPBE": -4.061, "r²SCAN+rVV10": -4.787}, {"member": "Ni(111)", "RPBE": -4.331, "r²SCAN+rVV10": -5.185}, {"member": "Cu(111)", "r²SCAN+rVV10": -4.539, "PBEsol": -4.632, "RPBE": -3.565}, {"member": "Zn(0001)", "r²SCAN+rVV10": -3.67, "PBEsol": -3.784, "RPBE": -2.907}, {"member": "Zr(0001)", "note": "Its own record lists a doubt.", "PBEsol": -5.15, "r²SCAN+rVV10": -5.124, "RPBE": -4.267}, {"member": "Ru(0001)", "note": "Its own record lists a doubt.", "PBEsol": -5.875, "r²SCAN+rVV10": -5.795, "RPBE": -4.766}, {"member": "Rh(111)", "note": "Its own record lists a doubt.", "PBEsol": -6.101, "r²SCAN+rVV10": -6.018, "RPBE": -4.933}, {"member": "Pd(111)", "note": "Its own record lists a doubt.", "PBEsol": -6.129, "r²SCAN+rVV10": -5.917, "RPBE": -4.898}, {"member": "Ag(111)", "r²SCAN+rVV10": -3.934, "PBEsol": -4.132, "RPBE": -3.011}, {"member": "Hf(0001)", "note": "Its own record lists a doubt.", "PBEsol": -5.045, "r²SCAN+rVV10": -5.098, "RPBE": -4.194}, {"member": "Re(0001)", "r²SCAN+rVV10": -5.471, "PBEsol": -5.536, "RPBE": -4.495}, {"member": "Os(0001)", "r²SCAN+rVV10": -5.961, "PBEsol": -5.984, "RPBE": -4.893}, {"member": "Ir(111)", "r²SCAN+rVV10": -6.176, "PBEsol": -6.182, "RPBE": -5.054}, {"member": "Pt(111)", "note": "Its own record lists a doubt.", "PBEsol": -6.11, "r²SCAN+rVV10": -6.072, "RPBE": -4.997}, {"member": "Au(111)", "r²SCAN+rVV10": -4.495, "PBEsol": -4.654, "RPBE": -3.558}], "agreement": {"margin": 0.02, "all methods": {"on_each_member's_sign": {"agree": 18, "disagree": 0}, "on_each_pair's_order": {"agree": 144, "disagree": 4, "too_close_to_tell": 5}}, "RPBE against r²SCAN+rVV10": {"on_each_member's_sign": {"agree": 18, "disagree": 0}, "on_each_pair's_order": {"agree": 148, "disagree": 0, "too_close_to_tell": 5}, "mean_difference": 0.921, "mean_absolute_difference_as_percent_of_the_mean_size": 18.0, "mean_absolute_difference_in_changes_between_members_as_percent_of_their_mean_size": 17.3}, "PBEsol against r²SCAN+rVV10": {"on_each_member's_sign": {"agree": 15, "disagree": 0}, "on_each_pair's_order": {"agree": 97, "disagree": 4, "too_close_to_tell": 4}, "mean_difference": -0.0808, "mean_absolute_difference_as_percent_of_the_mean_size": 1.7, "mean_absolute_difference_in_changes_between_members_as_percent_of_their_mean_size": 8.2}}}]}